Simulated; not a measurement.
{"formula": "Li2B2S7", "space_group": "C2/c", "property": "relaxed structure and formation energy", "method": {"name": "r²SCAN", "program": "dft", "known_error": "On compounds other than oxides and halides in our tests, it missed measured formation enthalpies by 0.06 eV per atom and volumes by 1.6% on average. Its competing phases and elements may have used any of our builds. Put on one zero, their energies agreed within 0.13 meV per atom in nine of ten, but about one magnetic run in fifty ended in another state."}, "notes": ["A learned potential took the relaxation's first steps, and DFT finished it. No distortion of lower symmetry was looked for, except any that an order of spins or orbitals brings, so the crystal may be unstable against one.", "The hull is built from a list of measured and predicted phases of these elements, in the same method. Most of those were relaxed by a learned potential and then loosely by DFT, which in a few left the potential's cell as it was.", "A label such as S1 counts that element's sites, in the structure's order.", "The formation energy is relative to bcc Li, α-rhombohedral B and orthorhombic S₈.", "Our list of phases has no other structure of this formula, so none was compared.", "The gap in r²SCAN is typically 20 to 30% too narrow, by our tests."], "values": {"formation_energy_eV_per_atom": -0.625, "energy_above_hull_meV_per_atom": 55, "cohesive_energy_eV_per_atom": 3.92, "band_gap_eV": 2.42, "gap_is_direct": false, "least_direct_gap_eV": 2.6, "density_g_per_cm3": 2.05, "volume_Å3_per_atom": 19.18, "magnetic_order": "none", "dimensions_of_bonding": 3, "is_polar": false, "nearest_neighbours_Å": {"B–S": 1.9, "Li–S": 2.63}, "neighbours": {"Li": "5 S at 2.63 to 2.82 Å [1 more S at 3.18 Å]", "B": "4 S (1 at 1.90, 1 at 1.91 and 2 at 1.92 Å)", "S1": "2 B at 1.91 Å (99° apart)", "S2": "1 B at 1.90 Å, 1 S at 2.06 Å (B–S–S 96°) and 1 Li at 2.64 Å", "S3": "1 B at 1.92 Å, 1 S at 2.11 Å (B–S–S 104°) and 2 Li at 2.76 and 2.82 Å", "S4": "1 B at 1.92 Å, 1 S at 2.11 Å (B–S–S 103°) and 2 Li at 2.63 and 2.68 Å"}, "shortest_distances_of_other_pairs_Å": {"Li–B": 2.88}, "lowest_mixture_of_other_formulas": [{"formula": "Li2B2S5", "space_group": "C2/c", "share_of_atoms": 0.818, "formation_energy_eV_per_atom": -0.832, "structure_is_by_analogy": true}, {"formula": "S", "share_of_atoms": 0.182}], "energy_above_that_mixture_meV_per_atom": 55}, "structure": {"cell": {"a": 13.442, "b": 6.164, "c": 11.885, "beta": 121}, "sites": [["Li", "8f", 0.1239, 0.2317, 0.1197], ["B", "8f", 0.1193, 0.1872, 0.3579], ["S", "4e", 0, 0.9852, 0.25], ["S", "8f", 0.087, 0.4675, 0.2805], ["S", "8f", 0.1189, 0.1742, 0.5187], ["S", "8f", 0.243, 0.4076, 0.6384]], "relaxed_in": "r²SCAN", "before_relaxation": {"source": "a guess, made by putting other elements into another crystal's structure, and relaxing or resizing it with learned potentials", "space_group": "C2/c", "cell": {"a": 13.503, "b": 6.259, "c": 11.713, "beta": 121.31}, "sites": [["Li", "8f", 0.1217, 0.2371, 0.1139], ["B", "8f", 0.1205, 0.1806, 0.3566], ["S", "4e", 0, 0.9812, 0.25], ["S", "8f", 0.0862, 0.4574, 0.2783], ["S", "8f", 0.122, 0.1681, 0.5207], ["S", "8f", 0.2422, 0.4048, 0.6414]]}}, "notes_on_the_results": {"notes": ["Through its 5 S, Li shares edges with 1 Li and 1 B, and corners with 2 Li (Li–S–Li 114°) and 3 B. Through its 4 S, B shares an edge with 1 Li, and corners with 3 Li and 1 B (B–S–B 99°).", "The Li₂B₂S₅ in the mixture lies 7 meV per atom below a measured form, which is in space group Cmcm (COD 1510745).", "The relaxed crystal is itself among the listed phases, one built by analogy with a form of K₂B₂S₇.", "No moments survive from a start with parallel spins.", "The band gap is indirect, from a point near k = (0.37, 0, −0.66) to a point near k = (0, 0.58, 0). The least direct gap lies at Γ. Here k is in the reciprocal axes of the conventional cell."]}, "run_times": {"relaxation_and_ground_state": ["The learned potential PET-MAD, first guess at the structure, which DFT may not use (22 atoms): 17 s on 4 vCPUs (AMD EPYC).", "r²SCAN single point (22 atoms, 24 k-points, spin-polarised): 33 s on 4 vCPUs (Intel Xeon).", "r²SCAN single point (22 atoms, 96 k-points): 10 s on 16 vCPUs (Intel Xeon).", "r²SCAN relaxation (22 atoms, 24 k-points, 8 steps): 11 s on 16 vCPUs (Intel Xeon).", "r²SCAN single point with band energies, 3 runs (22 atoms, 24 k-points): from 8 s (bands at 27 k-points) to 19 s (bands at 69 k-points) on 16 vCPUs (Intel Xeon), summing to 38 s.", "Together these used 19 vCPU-minutes."]}}